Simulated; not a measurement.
{"property": "core-level binding energies and their shifts (XPS)", "surface": "bare cubic TaN(100), distorted", "species": "C4F6 (hexafluorobutadiene), after a reaction on the surface. It is split into C4F2 (bonded to the surface's N and Ta) and 4 × F (bonded to the surface's Ta). Within the adsorbate 4 C–F bonds opened. Within the slab 1 Ta–N bond opened.", "structure_from": "r²SCAN+rVV10 in our DFT code relaxed it, after a search with a learned potential. That search was for the whole adsorbate and met this product on the way, so other products may lie lower, and the barrier to it wasn't calculated. In that functional it lies at -9.82 eV from the clean slab and the free adsorbate.", "series": ["Core levels of the products of the adsorption of the fluorocarbons on bare cubic TaN(100), distorted, changing the carbon frame"], "slab": "The slab was cut from the bulk crystal, with 3 atomic layers. The lowest is held at the bulk's places. The best arrangements from annealing with the learned potential PET-MAD-S were at most 0.01 eV lower in DFT. Here its cell has 48 Ta, 48 N, 6 F and 4 C in all, on 1.54 nm², which makes 0.65 of the added species per nm². Real cubic TaN has vacancies. This perfect, thin slab distorts, which lifts one top N in four and lowers the energy by about 0.17 eV for each top Ta. That pattern is this cell's, not a measured one, and an adsorbate can change it. The clean face is metastable, as a rearranged form of a slab of 64 atoms lies about 0.9 eV lower in r²SCAN+rVV10.", "definition": "A binding energy is the energy that takes one electron out of that atom's core shell, with the other electrons relaxed and the nuclei held, as in the main line of an X-ray photoelectron spectrum (XPS). It counts from the Fermi level. For a shift from a gas, the clean face's work function is added. A shift is this line less the other, so that a positive one is a higher binding energy. Its initial-state part is the change in the depth of the shell's Kohn–Sham level without a hole, and its final-state part is the rest, which is negative where the hole is better screened. Satellites, multiplets and vibrations are left out.", "method": "Plane-wave PAW DFT in VASP 6.6.1, in r²SCAN, RPBE and PBEsol, all on that one structure, with a cutoff of 450 eV, real-space projectors, Gaussian smearing of 0.15 eV, a Γ-centred 3×3 mesh, and the Coulomb kernel cut off across the vacuum. The PAW files are Ta_pv, N_GW, F and C. Each energy is the difference of two self-consistent total energies, with and without the hole (ΔSCF). The hole is spherical and has no spin, and the rest of the core is frozen. The runs have no spin. The electron goes to the Fermi level. Our own classical correction, for a charge and its mirror image with the calculated dipole, takes out the repulsion of the hole's periodic images. Charges are Bader's, from critic2, and count the hole's own. They're only a rough guide to a shift, since a hole makes its atom's basin swell, and the border between two atoms of one element moves easily. So a species' gain of Bader electrons overstates what the hole draws from the slab, most of all where its atom is bonded to the surface. A bond here is a distance within about 0.4 Å of the sum of two covalent radii.", "scale": "The calculation gives only differences, so each functional is made to match one measured line of each element, which no shift depends on: F 1s at 694.31 eV in HF gas (as given by Beach, 1985); C 1s at 290.84 eV in CH4 gas (as given by Wang and Chong, 2025); Ta 4f7/2 at 21.6 eV from the Fermi level in tantalum (as given by the X-Ray Data Booklet); N 1s at 405.52 eV in NH3 gas (as given by Jana and Herbert, 2023).", "known_errors": "Our lab check was on faces of metals, clean and with atoms or small molecules. r²SCAN missed 19 measured shifts of the substrate's own top atoms by 0.07 eV on average, or 20% of their mean size (RPBE by 0.06 eV and PBEsol by 0.06 eV), and by 0.1 at most, and had the right sign in 15 of the 15 of 0.2 eV or more. It missed 34 binding energies by 0.20 eV on average, or 0.05% (RPBE by 0.26 eV and PBEsol by 0.27 eV), and by 0.7 at most. In a change of those from one species or surface to another it missed by 0.29 eV, or 23% of the changes' mean size. That met our own marks. It had no case like this one, with such a species on this sort of substrate, so these values' errors may be larger. The scale of Ta is set in a metallic crystal, and carries over to other materials less well. On such scales r²SCAN's binding energies of gases were off from measurements by -0.1 to +0.1 eV for Sn, -1.2 to -0.3 eV for Ti, -1.1 to -0.3 eV for Cr, +0.3 to +0.4 eV for Fe and +0.2 to +0.9 eV for Co (at most 0.3%), and no other element was tested. A distance between such a line and another element's has that error too, and shifts between like compounds should be surer. On the molecules by which we chose the PAW files, r²SCAN's shifts differed on average from those of all-electron PySCF, whose whole core relaxes, by 0.03 eV for F (3%; 8 molecules; 0.01 eV in the final-state part alone), 0.05 eV for C (1%; 10 molecules; 0.03 eV in the final-state part alone), 0.19 eV for Ta (6%; 3 molecules; 0.07 eV in the final-state part alone) and 0.04 eV for N (1%; 8 molecules; 0.02 eV in the final-state part alone). In tests on Al, Cu or Ru, a line moved by 0.02 eV on average and 0.07 at most with the holes twice as far apart, at the same coverage (6 holes, in PBEsol); by 0.01 eV on average and 0.02 at most with a finer k-mesh (6 holes, in PBEsol); by 0.04 eV on average and 0.14 at most with a cutoff of 600 eV and exact projectors (6 holes, in r²SCAN). At the top of a tall species the holes' distance moved one by 0.11 eV. No thicker slab of a metal was tested. No shift of a surface species from a free molecule was checked against measurements, and such a one also has the error of the face's vacuum level. The lines are for this coverage, and include the field of the species in the other cells. In three PBEsol tests outside metals, a quarter of the coverage moved a line by 0.14 to 0.37 eV, or 14 to 27% of the species' change to the vacuum level. A line also depends on its structure: bonds 0.02 Å shorter moved one molecule's Hf 4f by 0.22 eV.", "not_calculated": "The lines of 1 further sort of atom in or beside the species.", "substrate": {"about": "Its own lines are of a hole in a supercell of 128 atoms of the bulk crystal, at the slab's calculated lattice. The scales' crystals have lattices of their own, so even a pure metal's line can differ a little from the one that sets its scale.", "doubt": "Ta's levels in the clean slab's middle lie 0.8 eV higher than the bulk's, from the Fermi level in r²SCAN. So the slab is probably too thin, or too distorted, and its lines and shifts may be off by as much.", "binding_energy_eV": {"Ta 4f7/2": {"r²SCAN": 24.02, "RPBE": 23.92, "PBEsol": 23.89}, "N 1s": {"r²SCAN": 398.42, "RPBE": 398.45, "PBEsol": 398.64}}, "clean_face's_work_function_eV": {"r²SCAN": 3.28, "RPBE": 3.18, "PBEsol": 3.49}, "work_function_with_the_species_in_r²SCAN_eV": 4.61}, "lines": [{"line": "F 1s", "atom": "F1", "which_is": "F, bonded to Ta of the surface", "atoms_like_it_with_itself": 3, "bond_lengths_ang": {"surface Ta": [1.91]}, "height_over_the_clean_face's_outermost_heavy_atom_ang": 1.4, "binding_energy_eV": {"r²SCAN": 684.19, "RPBE": 684.14, "PBEsol": 684.19}, "shifts": [{"from": "free C4F6's F bonded to C (the mean of 4 such atoms, at 694.78 eV in r²SCAN)", "eV": {"r²SCAN": -7.31, "RPBE": -7.25, "PBEsol": -7.08}, "initial-state_part_in_r²SCAN_eV": -4.09, "final-state_part_in_r²SCAN_eV": -3.22}], "in_r²SCAN": {"bader_charge_without_and_with_the_hole_e": [-0.69, 0.0], "species'_gain_of_bader_electrons_with_the_hole": 0.44, "range_of_the_like_atoms'_initial-state_shifts_from_this_one_eV": [-0.02, 0.04], "correction_for_the_hole's_images_already_included_eV": -0.01}}, {"line": "F 1s", "atom": "F2", "which_is": "F, bonded to Ta of the surface", "atoms_like_it_with_itself": 1, "bond_lengths_ang": {"surface Ta": [1.88]}, "height_over_the_clean_face's_outermost_heavy_atom_ang": 1.6, "binding_energy_eV": {"r²SCAN": 684.65, "RPBE": 684.6, "PBEsol": 684.61}, "shifts": [{"from": "free C4F6's F bonded to C (the mean of 4 such atoms, at 694.78 eV in r²SCAN)", "eV": {"r²SCAN": -6.85, "RPBE": -6.78, "PBEsol": -6.66}, "initial-state_part_in_r²SCAN_eV": -3.49, "final-state_part_in_r²SCAN_eV": -3.36}], "in_r²SCAN": {"bader_charge_without_and_with_the_hole_e": [-0.66, 0.01], "species'_gain_of_bader_electrons_with_the_hole": 0.45, "correction_for_the_hole's_images_already_included_eV": -0.01}}, {"line": "C 1s", "atom": "C3", "which_is": "C in C4F2, bonded to C, and to N and 2 Ta of the surface", "atoms_like_it_with_itself": 1, "bond_lengths_ang": {"C": [1.42], "surface N": [1.47], "surface Ta": [2.16, 2.31]}, "height_over_the_clean_face's_outermost_heavy_atom_ang": 0.8, "binding_energy_eV": {"r²SCAN": 284.32, "RPBE": 284.28, "PBEsol": 284.46}, "shifts": [{"from": "free C4F6's C bonded to 2 F and C", "eV": {"r²SCAN": -8.49, "RPBE": -8.25, "PBEsol": -8.01}, "initial-state_part_in_r²SCAN_eV": -4.98, "final-state_part_in_r²SCAN_eV": -3.51}], "in_r²SCAN": {"bader_charge_without_and_with_the_hole_e": [-0.18, -0.95], "species'_gain_of_bader_electrons_with_the_hole": 1.27, "correction_for_the_hole's_images_already_included_eV": 0.0}}, {"line": "C 1s", "atom": "C4", "which_is": "C in C4F2, bonded to 2 C, and to Ta of the surface", "atoms_like_it_with_itself": 1, "bond_lengths_ang": {"C": [1.37, 1.39], "surface Ta": [2.13]}, "height_over_the_clean_face's_outermost_heavy_atom_ang": 1.4, "binding_energy_eV": {"r²SCAN": 283.15, "RPBE": 283.13, "PBEsol": 283.3}, "shifts": [{"from": "free C4F6's C bonded to 2 C and F", "eV": {"r²SCAN": -7.74, "RPBE": -7.54, "PBEsol": -7.31}, "initial-state_part_in_r²SCAN_eV": -4.33, "final-state_part_in_r²SCAN_eV": -3.41}], "in_r²SCAN": {"bader_charge_without_and_with_the_hole_e": [-0.2, -1.36], "species'_gain_of_bader_electrons_with_the_hole": 0.93, "correction_for_the_hole's_images_already_included_eV": 0.0}}, {"line": "C 1s", "atom": "C5", "which_is": "C in C4F2, bonded to F and C, and to N of the surface", "atoms_like_it_with_itself": 1, "bond_lengths_ang": {"F": [1.32], "C": [1.37], "surface N": [1.41]}, "height_over_the_clean_face's_outermost_heavy_atom_ang": 1.7, "binding_energy_eV": {"r²SCAN": 286.68, "RPBE": 286.56, "PBEsol": 286.73}, "shifts": [{"from": "free C4F6's C bonded to 2 F and C", "eV": {"r²SCAN": -6.13, "RPBE": -5.98, "PBEsol": -5.75}, "initial-state_part_in_r²SCAN_eV": -2.01, "final-state_part_in_r²SCAN_eV": -4.12}], "in_r²SCAN": {"bader_charge_without_and_with_the_hole_e": [1.05, -0.09], "species'_gain_of_bader_electrons_with_the_hole": 1.44, "correction_for_the_hole's_images_already_included_eV": 0.0}}, {"line": "F 1s", "atom": "F6", "which_is": "F in C4F2, bonded to C", "atoms_like_it_with_itself": 2, "bond_lengths_ang": {"C": [1.34]}, "height_over_the_clean_face's_outermost_heavy_atom_ang": 3.0, "binding_energy_eV": {"r²SCAN": 686.47, "RPBE": 686.44, "PBEsol": 686.46}, "shifts": [{"from": "free C4F6's F bonded to C (the weighted mean of 6 such atoms, at 694.24 eV in r²SCAN, which lie from 693.71 to 694.79)", "eV": {"r²SCAN": -4.5, "RPBE": -4.42, "PBEsol": -4.28}, "initial-state_part_in_r²SCAN_eV": -1.78, "final-state_part_in_r²SCAN_eV": -2.72}], "in_r²SCAN": {"bader_charge_without_and_with_the_hole_e": [-0.66, 0.03], "species'_gain_of_bader_electrons_with_the_hole": 0.81, "range_of_the_like_atoms'_initial-state_shifts_from_this_one_eV": [0.0, 0.25], "correction_for_the_hole's_images_already_included_eV": -0.04}}, {"line": "C 1s", "atom": "C7", "which_is": "C in C4F2, bonded to F and 2 C", "atoms_like_it_with_itself": 1, "bond_lengths_ang": {"F": [1.34], "C": [1.39, 1.42]}, "height_over_the_clean_face's_outermost_heavy_atom_ang": 1.8, "binding_energy_eV": {"r²SCAN": 286.1, "RPBE": 285.99, "PBEsol": 286.15}, "shifts": [{"from": "free C4F6's C bonded to 2 C and F", "eV": {"r²SCAN": -4.79, "RPBE": -4.68, "PBEsol": -4.46}, "initial-state_part_in_r²SCAN_eV": -0.69, "final-state_part_in_r²SCAN_eV": -4.1}], "in_r²SCAN": {"bader_charge_without_and_with_the_hole_e": [0.53, -0.51], "species'_gain_of_bader_electrons_with_the_hole": 1.0, "correction_for_the_hole's_images_already_included_eV": 0.0}}, {"line": "Ta 4f7/2", "atom": "Ta8", "which_is": "surface Ta bonded to 5 N, and to F and C of the species", "atoms_like_it_with_itself": 1, "bond_lengths_ang": {"N": [2.13, 2.2, 2.27, 2.38, 2.46], "species F": [1.88], "species C": [2.16]}, "height_over_the_clean_face's_outermost_heavy_atom_ang": -0.1, "binding_energy_eV": {"r²SCAN": 25.06, "RPBE": 24.8, "PBEsol": 24.73}, "shifts": [{"from": "the substrate's own line", "eV": {"r²SCAN": 1.04, "RPBE": 0.88, "PBEsol": 0.84}, "initial-state_part_in_r²SCAN_eV": 0.95, "final-state_part_in_r²SCAN_eV": 0.09}], "in_r²SCAN": {"bader_charge_without_and_with_the_hole_e": [2.45, 1.98], "correction_for_the_hole's_images_already_included_eV": 0.0}}, {"line": "N 1s", "atom": "N9", "which_is": "surface N bonded to 4 Ta, and to C of the species", "atoms_like_it_with_itself": 1, "bond_lengths_ang": {"Ta": [2.21, 2.28, 2.3, 2.38], "species C": [1.41]}, "height_over_the_clean_face's_outermost_heavy_atom_ang": 0.5, "binding_energy_eV": {"r²SCAN": 398.39, "RPBE": 398.41, "PBEsol": 398.6}, "shifts": [{"from": "the substrate's own line", "eV": {"r²SCAN": -0.03, "RPBE": -0.04, "PBEsol": -0.04}, "initial-state_part_in_r²SCAN_eV": -0.37, "final-state_part_in_r²SCAN_eV": 0.34}], "in_r²SCAN": {"bader_charge_without_and_with_the_hole_e": [-1.45, -1.3], "correction_for_the_hole's_images_already_included_eV": 0.0}}, {"line": "Ta 4f7/2", "atom": "Ta10", "which_is": "surface Ta bonded to 5 N, and to F of the species", "atoms_like_it_with_itself": 3, "bond_lengths_ang": {"N": [2.14, 2.17, 2.23, 2.28, 2.34], "species F": [1.91]}, "height_over_the_clean_face's_outermost_heavy_atom_ang": -0.5, "binding_energy_eV": {"r²SCAN": 24.26, "RPBE": 24.07, "PBEsol": 24.02}, "shifts": [{"from": "the substrate's own line", "eV": {"r²SCAN": 0.24, "RPBE": 0.15, "PBEsol": 0.13}, "initial-state_part_in_r²SCAN_eV": 0.08, "final-state_part_in_r²SCAN_eV": 0.16}], "in_r²SCAN": {"bader_charge_without_and_with_the_hole_e": [2.18, 1.69], "range_of_the_like_atoms'_initial-state_shifts_from_this_one_eV": [-0.11, 0.07], "correction_for_the_hole's_images_already_included_eV": 0.0}}, {"line": "Ta 4f7/2", "atom": "Ta11", "which_is": "surface Ta bonded to 5 N, and to C of the species", "atoms_like_it_with_itself": 1, "bond_lengths_ang": {"N": [2.21, 2.22, 2.26, 2.27, 2.28], "species C": [2.13]}, "height_over_the_clean_face's_outermost_heavy_atom_ang": -0.7, "binding_energy_eV": {"r²SCAN": 23.38, "RPBE": 23.22, "PBEsol": 23.18}, "shifts": [{"from": "the substrate's own line", "eV": {"r²SCAN": -0.64, "RPBE": -0.69, "PBEsol": -0.72}, "initial-state_part_in_r²SCAN_eV": -0.91, "final-state_part_in_r²SCAN_eV": 0.27}], "in_r²SCAN": {"bader_charge_without_and_with_the_hole_e": [1.72, 1.21], "correction_for_the_hole's_images_already_included_eV": 0.0}}, {"line": "Ta 4f7/2", "atom": "Ta12", "which_is": "surface Ta bonded to 5 N, and to C of the species", "atoms_like_it_with_itself": 1, "bond_lengths_ang": {"N": [2.12, 2.13, 2.18, 2.32, 2.4], "species C": [2.31]}, "height_over_the_clean_face's_outermost_heavy_atom_ang": -0.6, "binding_energy_eV": {"r²SCAN": 23.95, "RPBE": 23.79, "PBEsol": 23.75}, "shifts": [{"from": "the substrate's own line", "eV": {"r²SCAN": -0.07, "RPBE": -0.13, "PBEsol": -0.14}, "initial-state_part_in_r²SCAN_eV": -0.16, "final-state_part_in_r²SCAN_eV": 0.09}], "in_r²SCAN": {"bader_charge_without_and_with_the_hole_e": [1.87, 1.36], "correction_for_the_hole's_images_already_included_eV": 0.0}}], "agreement_of_the_functionals": {"shifts_whose_sign_they_agree_on": 10, "shifts_whose_sign_they_disagree_on": 0, "other_shifts_within_0.1_eV_of_zero_in_one_or_more": 2, "their_mean_span": "0.23 eV, or 6% of the shifts' mean size"}, "clean_face's_top_atoms'_binding_energies_in_r²SCAN_eV": ["N bonded to 5 Ta, 0.0 Å deep: 397.65", "Ta bonded to 5 N, 0.7 Å deep: 23.85", "N bonded to 5 Ta, 0.6 Å deep: 397.33"], "structure": {"about": "In Å, with z along the outward normal. The atoms with lines are numbered, and the rest of the species and the slab's nearest atoms follow.", "cell_ang": [[12.409, 0.0, 0.0], [0.0, 12.409, 0.0], [0.0, 0.0, 18.0]], "atoms": ["F1 0.00 0.00 0.00", "F2 3.17 6.89 0.22", "C3 1.02 5.30 -0.63", "C4 -0.37 3.39 0.01", "C5 -1.26 2.38 0.25", "F6 0.26 5.10 1.57", "C7 0.32 4.55 0.35", "Ta8 2.68 6.35 -1.51", "N9 -1.77 1.80 -0.94", "Ta10 2.98 3.14 -1.93", "Ta11 -0.40 3.09 -2.09", "Ta12 -0.40 6.44 -2.05", "F -1.65 1.87 1.40", "F -3.64 3.44 -0.03", "F 2.83 3.07 -0.03", "N 1.21 4.67 -1.95", "Ta -0.29 0.19 -1.88", "Ta -3.32 3.19 -1.90", "N -1.80 7.95 -1.55", "N -0.29 6.54 -4.17", "N 1.36 7.95 -1.99", "N 4.49 1.63 -1.80", "N 4.28 4.87 -1.73", "N -1.87 4.83 -1.95", "N -0.19 3.11 -4.31", "N 1.33 1.65 -2.03", "N 2.81 3.46 -4.18", "Ta -3.16 0.31 -1.96", "N 4.44 7.90 -1.95", "N 2.85 6.22 -3.96", "N 7.47 4.83 -2.03", "N 1.30 -1.42 -2.02", "Ta -1.86 1.69 -4.03", "Ta -3.28 6.49 -2.13", "Ta 5.83 3.33 -2.15", "Ta 4.21 1.71 -4.12", "N -1.86 -1.42 -1.75", "N -4.92 1.67 -2.01", "Ta -1.65 4.77 -4.18"]}, "run_times": ["the ground state of a slab in VASP, in PBEsol and then RPBE and then r²SCAN (106 atoms): 1,595 s on 16 vCPUs (Intel Xeon).", "a core hole of a slab in VASP, in PBEsol and then RPBE and then r²SCAN, 12 runs (106 atoms): 1,820 to 3,803 s each on 16 vCPUs (AMD EPYC, Intel Xeon)."]}